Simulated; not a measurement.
{"formula": "YAu4Zn6", "space_group": "P-6m2", "property": "orbital make-up of the electronic states", "method": {"name": "r²SCAN, with Löwdin's projections of the states", "program": "our DFT code", "known_error": "In our tests on 61 crystals, our DFT code and VASP agreed within 0.05 eV on a centre and 1 point on a share nine times in ten, but another choice of orbitals often changes a share by 10 to 60% of itself, and typically moves a centre by 0.1 eV, or by 0.3 for an early metal's d and 0.7 for a metal's p."}, "notes": ["Our DFT code projects the states on free atoms' orbitals, made orthogonal by Löwdin's method, and our own script averages over energy, so counts and shares are approximate.", "A shell's centre is the mean energy of the middle 80% of its filled states, over all its element's atoms, and its marks are the means around their 10% and 90% points. Its count includes its share of the bonds, so a formally empty shell has one too.", "In our tests against measurement (in arXiv:1505.05245 and arXiv:2007.11150), r²SCAN put the d states of Zn and Cd 1.6 to 3.2 eV too high.", "Energies are from the Fermi level, and states are counted down to −12 eV, or −17 for Y 4d and Zn 3d. A shell may have gaps between its marks, so its centre is a mean and needn't be a level. Weight in a distant band can pull a mark far out, and the centre too.", "Densities of states are of both spins, and are converged to about 5%, except beside narrow peaks and in dips. Those at the Fermi level are averaged over about 0.1 eV, so beside a steep edge they take in its tail.", "The d shell of Y is wide enough to take in part of the neighbours' states, so its weight in the filled states and at the Fermi level can be too high.", "These states are calculated without spin–orbit coupling, which would split Au 5d."], "caution": "Some of these results are doubtful; see the notes after them.", "structure": {"cell": {"a": 7.362, "c": 4.1}, "sites": [["Y", "1a", 0, 0, 0], ["Au", "1c", "1/3", "2/3", 0], ["Au", "3k", 0.8061, 0.1939, 0.5], ["Zn", "3j", 0.5381, 0.4619, 0], ["Zn", "3k", 0.2046, 0.7954, 0.5]], "relaxed_in": "r²SCAN", "starting_structure": "a calculated one from the Alexandria database"}, "values": {"filled_shells": {"Y 4d": {"electrons_per_atom": 2.3, "centre_eV": -2.42, "lower_mark_eV": -6.4, "upper_mark_eV": -0.2}, "Au 5d": {"electrons_per_atom": 9.7, "centre_eV": -5.18, "lower_mark_eV": -7.2, "upper_mark_eV": -4.1}, "Zn 3d": {"electrons_per_atom": 10.0, "centre_eV": -7.6, "lower_mark_eV": -8.1, "upper_mark_eV": -6.6}}, "states_at_the_fermi_level_per_eV_per_atom": 0.37, "mean_states_per_eV_per_atom_in_ranges_from_the_fermi_level": {"−1.5 to 0 eV": 0.32, "−0.3 to 0 eV": 0.4, "0 to 0.3 eV": 0.34, "0 to 1.5 eV": 0.28}, "shares_at_the_fermi_level_percent": {"Y 4d": 26, "Au 5d": 7, "Zn 3d": 1, "the rest": 66}, "states_at_the_fermi_level_per_eV_per_atom_of_its_element": {"Y 4d": 1.04, "Au 5d": 0.072, "Zn 3d": 0.006}}, "ground_state": {"method": "r²SCAN", "program": "our DFT code", "energy_above_hull_meV_per_atom": 14, "magnetic_order": "none"}, "notes_on_the_results": {"notes": ["Within 1.5 eV of the Fermi level the density of states, per eV and atom and averaged over about 0.1 eV, is highest (0.40) at −0.15 eV. Within 1.5 eV of the Fermi level it is lowest (0.21) at +1.15 eV.", "The rest of the states lies in shells that aren't named, such as most elements' outer s, or in no orbital, as between the atoms. At the Fermi level it is so large that the named shells are a poor description. Most metals' empty p shells aren't projected on, so their neighbours' counts and shares take in part of that weight."]}, "run_times": {"this_property": ["Our DFT code, r²SCAN single point with density of states (11 atoms, 324 k-points, 1,936-point k-mesh for the density of states): 31 s on 16 vCPUs (AMD EPYC)."]}}